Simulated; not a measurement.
{"step": "AlF* + H* → Al* + HF*", "face": "W(110)", "about": "Part of a network of reactions for the thermal atomic layer deposition of W on itself. The slab was cut from the crystal at rev-vdW-DF2's lattice (a = 3.172 Å), and is 6.7 Å thick, with its lowest 50% of atoms held. In rev-vdW-DF2's tests of this slab with Cl, CO and an adatom, a finer k-mesh than the energies' moved an energy of adsorption by up to 0.04 eV (2.1%), a wider cell (where the site was the same) by 0.010 eV (0.5%), and more held layers by 0.02 eV (0.8%), where the percentages are of those energies' mean size.", "method": "Plane-wave PAW DFT in our DFT code. rev-vdW-DF2 made the structures and vibrations, from starts that learned potentials proposed, and r²SCAN+rVV10, optB88-vdW and RPBE are single points on those structures. optB88-vdW is close kin to rev-vdW-DF2, so their agreement shows little, and RPBE has no dispersion, so it binds large fragments too weakly. A star marks what is adsorbed. Each fragment is alone in its cell on a clean face, where a film that grows is crowded and rough. Energies are electronic, with no zero-point energy unless they say so. The slab is W64, with its lowest 32 atoms held, in a cell of 1.14 nm² by 27.5 Å, with a dipole correction. Its k-mesh is 3×3 for structures and 3×3 for energies, which are extrapolated from a Gaussian smearing of 0.2 eV. Each energy had a search for lower electronic states. rev-vdW-DF2's also tested for a magnet, and the other methods have spin only where it found one. Wavenumbers are with the slab held still, so by the reduced mass the stretch of a bond to one of its atoms is too low, by up to about half where that atom is much the lighter. Reactants and products are each at their lowest found, and apart, from runs that aren't among those timed here. Atoms count as bonded within 1.22 times the sum of their covalent radii plus 0.1 Å, and hollows of different stacking aren't told apart.", "search": "The learned potential PET-MAD began 18 scans and 40 guesses with the bonds half made, and refined the lowest, which it also tried at 24 other places. Another learned potential climbed from 32 copies of the lowest tops. DFT tried 2 of the lowest paths, and a lower one may exist. Moves between sites and conformers are taken to be faster than the step. One calculator jumped between all these structures, which is the likely cause of any warning on its trajectory's energy.", "known_errors": ["Against 15 barriers of small molecules on Ru, Rh, Ir and NiAl, derived from measurements (three are those of functionals that match molecular beams, one of them RPBE), the mean absolute error was 0.41 eV (46% of the mean size) in rev-vdW-DF2, 0.50 (55%) in r²SCAN+rVV10, 0.35 (39%) in optB88-vdW and 0.16 (18%) in RPBE. On average rev-vdW-DF2 put the 7 from the gas 0.56 eV (77%) too low, the 5 splittings on the surface 0.29 eV (31%) too low and the 3 recombinations 0.28 eV (22%) too high. In rev-vdW-DF2, 29 differences between them of over 0.2 eV (0.87 on average) were 58% off, and 86% had the right sign. So rev-vdW-DF2 missed our pass mark (0.2 eV and 25%, with differences under 50% off and 85% right in sign). RPBE met it. Trends between faces are barely tested. No measured case had a halogen, a precursor or a large ligand, or was on Mo or a silicide.", "In all 26 whole reactions that were checked against tabulated enthalpies (of metal halides, carbonyls and RuO₄), all four methods put the way from the gaseous precursor to the film too far uphill, by a mean 1.6 to 1.9 eV a molecule (47% to 57% of the mean size). Their spread doesn't show this error, and how it's shared among the steps is unknown.", "A random 162 steps were searched again on PET-MAD alone, about three times as hard and from another seed. In rev-vdW-DF2 its top was over 0.1 eV lower (about 14% of a typical barrier) in 24, and that much higher in 11. Only 10 of the lower ones were converged saddles that lead to the products, and those were at most 0.5 eV lower.", "As a test of the program alone, VASP made r²SCAN+rVV10 single points on the same structures for 1099 steps of smaller fragments without spin. Its barriers differed from our DFT code's by a mean 0.004 eV (0.6% of their mean size), and by at most 0.03."], "outcome": "The top is a saddle that was converged on DFT's forces, with a negative curvature along its mode. DFT relaxations from its two sides gave the structures before and after it. Those could stop at 0.05 eV/Å, so either may be a shelf and no true minimum.", "top_above_the_reactants_eV": {"rev-vdW-DF2": 2.51, "r²SCAN+rVV10": 2.78, "optB88-vdW": 2.54, "RPBE": 2.46, "range": "0.32 eV, 12% of their mean size (0.27 eV without RPBE)"}, "reaction_energy_eV": {"rev-vdW-DF2": 2.41, "r²SCAN+rVV10": 2.6, "optB88-vdW": 2.45, "RPBE": 2.5, "range": "0.19 eV, 8% of their mean size (0.19 eV without RPBE)", "signs": "agree"}, "rates": {"about": "By transition-state theory, at kT/h over the highest in free energy of the top and the two sides, with no tunnelling, diffusion or count of equivalent paths. Where two fragments meet, a constant is per site, and is to be multiplied by both coverages. The adsorbate's atoms vibrate harmonically on a rigid slab, with imaginary modes and those under 50 cm⁻¹ raised to that, which understates the entropy of what is loosely bound.", "°C": [200, 300, 400], "forward": {"rev-vdW-DF2_zero_point_change_to_the_top_eV": 0.03, "rev-vdW-DF2_prefactor_over_the_top_at_300_°C_per_s": "4.6e+13", "log10_rate_constant_per_s": {"rev-vdW-DF2": [-13.5, -8.6, -5.2], "r²SCAN+rVV10": [-16.3, -11.0, -7.3], "optB88-vdW": [-13.8, -8.9, -5.5], "RPBE": [-13.2, -8.4, -4.9], "range": [3.1, 2.6, 2.4], "range_without_RPBE": [2.8, 2.4, 2.1]}}, "backward": {"rev-vdW-DF2_zero_point_change_to_the_top_eV": 0.0, "rev-vdW-DF2_prefactor_over_the_top_at_300_°C_per_s": "7.8e+12", "log10_rate_constant_per_s": {"rev-vdW-DF2": [11.8, 12.0, 12.2], "r²SCAN+rVV10": [11.0, 11.3, 11.6], "optB88-vdW": [12.0, 12.2, 12.3], "RPBE": [13.0, 13.1, 13.1], "range": [2.0, 1.8, 1.5], "range_without_RPBE": [1.0, 0.9, 0.7]}}}, "in_rev-vdW-DF2": {"apart": {"AlF*": "Al to 4 W", "H*": "H to 3 W", "Al*": "Al to 4 W", "HF*": "F to 1 W"}, "along_the_path": {"before": {"eV_against_the_top_on_the_structures_mesh": -2.37, "parting_Al1–F2_Å": 1.66, "forming_F2–H3_Å": 3.46, "bonded": "Al to 4 W; H to 3 W"}, "top": {"eV_against_the_top_on_the_structures_mesh": 0.0, "parting_Al1–F2_Å": 4.2, "forming_F2–H3_Å": 0.95, "bonded": "Al to 4 W"}, "after": {"eV_against_the_top_on_the_structures_mesh": -0.02, "parting_Al1–F2_Å": 4.66, "forming_F2–H3_Å": 0.95, "bonded": "Al to 4 W"}}, "at_the_top": {"bonds_to_the_slab_Å": {"Al1–W(s)": [2.58, 2.58, 2.92, 2.94]}, "own_bonds_Å": {"F2–H3": 0.95}, "bader_charge_e": 0.59, "bader_charges_e": {"Al1": 0.7, "F2": -0.73, "H3": 0.62}, "work_function_eV": {"clean": 5.02, "with_it": 5.26}, "d_band_centre_of_the_bonded_atoms_when_clean_eV": 0.0, "largest_move_of_a_slab_atom_Å": 0.07, "wavenumbers_cm-1": "93i 25 78 111 118 211 287 420 3469", "structure_Å": "Al1 0.00 0.00 1.97; F2 -3.95 -0.07 3.39; H3 -4.14 -0.04 2.46; W(s) -0.94 -1.35 -0.01; W(s) -1.80 1.27 0.06; W(s) 1.82 -1.28 0.06; W(s) 0.96 1.35 -0.01"}}, "notes": ["In RPBE the top lies below the reactants or the products, so the barrier is only the rise to the higher of those."], "run_times": ["a search for a fragment's poses with the learned potential PET-MAD (66 atoms): 98 s on 16 vCPUs (Intel Xeon).", "a search for a step's saddles with the learned potential PET-MAD (67 atoms): 895 s on 16 vCPUs (Intel Xeon).", "rev-vdW-DF2 search for a saddle and its ends in our DFT code, with the learned potential PET-MAD choosing the steps (67 atoms): 6,068 s on 16 vCPUs (Intel Xeon).", "rev-vdW-DF2 relaxation of a slab in our DFT code (64 atoms): 78 s on 16 vCPUs (Intel Xeon).", "rev-vdW-DF2 single point on a slab in our DFT code, with a search for lower electronic states, 3 runs (64 to 67 atoms): 57 to 658 s each on 16 vCPUs (AMD EPYC, Intel Xeon).", "r²SCAN+rVV10 single point on a slab in our DFT code, with a search for lower electronic states, 2 runs (64 to 67 atoms): 232 to 536 s each on 16 vCPUs (Intel Xeon).", "optB88-vdW single point on a slab in our DFT code, with a search for lower electronic states, 2 runs (64 to 67 atoms): 48 s each on 16 vCPUs (AMD EPYC).", "RPBE single point on a slab in our DFT code, with a search for lower electronic states, 2 runs (64 to 67 atoms): 49 to 58 s each on 16 vCPUs (AMD EPYC, Intel Xeon).", "searches for saddles and their ends with a learned potential, and not DFT (67 atoms): 28 s on one shared H100.", "rev-vdW-DF2 force constants of an adsorbate by finite differences in our DFT code (67 atoms): 455 s on 16 vCPUs (AMD EPYC)."]}